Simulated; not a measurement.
{"formula": "CoMnP4O12", "space_group": "C2/c", "property": "Bader charges", "method": {"name": "r²SCAN+U (U = 2.3 eV on Co and 1.7 eV on Mn), with Bader's analysis of the density", "program": "our DFT code", "known_error": "In our tests on over 100 crystals, our DFT code's and VASP's mean charges of an element differed by 0.01 e in the median, and by about 0.3 e at most, in perchlorates, where our DFT code's match a calculation with all the electrons."}, "notes": ["Sites are numbered by element in the order of the structure's list, and are given only where an element's atoms differ by 0.05 e or more.", "A Bader charge is not an oxidation state: in a salt it's usually smaller, and in an alloy it also counts how the atoms share the space.", "Our own script averages the atoms' charges, and gives any maximum of the density on a bond between two like atoms of a non-metal or metalloid to those atoms.", "The remaining notes are on the crystal's structure and ground state.", "In our tests on oxides, the gap in r²SCAN with a U missed measured ones by 0.5 eV on average, and was about as often too wide as too narrow.", "r²SCAN+U can choose the wrong magnetic order, or give one to a crystal that really has none."], "structure": {"cell": {"a": 11.941, "b": 8.427, "c": 10.002, "beta": 118.78}, "sites": [["Co", "4c", 0.25, 0.25, 0], ["Mn", "4e", 0, 0.5498, 0.25], ["P", "8f", 0.0078, 0.2317, 0.4757], ["P", "8f", 0.1948, 0.0057, 0.6971], ["O", "8f", 0.0357, 0.3736, 0.4116], ["O", "8f", 0.0505, 0.2507, 0.9207], ["O", "8f", 0.0794, 0.1131, 0.1605], ["O", "8f", 0.1372, 0.1327, 0.5619], ["O", "8f", 0.2047, 0.4177, 0.8235], ["O", "8f", 0.2331, 0.0795, 0.8463]], "relaxed_in": "r²SCAN+U (U = 2.3 eV on Co and 1.7 eV on Mn)", "starting_structure": "a guess, made by putting other elements into another crystal's structure, and relaxing or resizing it with learned potentials"}, "values": {"mean_charges_e": {"Co": 1.52, "Mn": 1.65, "P": 3.89, "O": -1.56}, "charges_of_unlike_sites_e": {"O1": -1.54, "O2": -1.54, "O3": -1.61, "O4": -1.6, "O5": -1.54, "O6": -1.53}, "mean_basin_volumes_Å3": {"Co": 9.1, "Mn": 10.0, "P": 2.8, "O": 15.7}}, "ground_state": {"method": "r²SCAN+U", "program": "our DFT code", "energy_above_hull_meV_per_atom": 0, "magnetic_order": "antiferromagnetic"}, "run_times": {"this_property": ["Our DFT code, r²SCAN+U single point with Bader charges (72 atoms, 60 k-points, spin-polarised): 7.1 min on 16 vCPUs (AMD EPYC)."]}}